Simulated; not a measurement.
{"formula": "TmPdAs", "space_group": "Pnma", "property": "Seebeck coefficient against doping and temperature", "of": {"carriers": "electrons"}, "method": {"name": "Boltzmann equation at a constant relaxation time, on r²SCAN's bands with spin–orbit coupling", "program": "VASP 6.6.1 and BoltzTraP2 26.3.1", "known_error": "In our tests on six undoped semimetals at 300 K, it had the wrong sign in four, and missed the measured coefficients by 9 to 177 μV/K. In later tests with our DFT code on ScAs and WSi₂, whose bands overlap by over 1 eV, it had the right signs, and missed their small coefficients by up to 7 μV/K. In our tests on 18 doped crystals with gaps under 1 eV in r²SCAN, it missed 76 measured coefficients by 24 μV/K in the median, and nine in ten by under 100."}, "notes": ["The bands are VASP's, with its own PAW files, since our DFT code can't give spin–orbit coupling with the PAW files that we made to hold 4f in the core. So their gap without the coupling can differ from the ground state's.", "BoltzTraP2 interpolated the bands from 592 k-points that symmetry leaves distinct, and misses further points near the edges by about 2 meV.", "Each mass is that of one parabolic band with as many electrons and the same conductivity or Seebeck coefficient. Those are of the electrons alone, and count the undoped crystal's own among them.", "The values without an axis are for grains of all orientations side by side.", "While one sign of carrier conducts, the coefficient depends on how the relaxation time changes with energy, and not on its length. The second set of values has scattering in proportion to the density of states, which in doped crystals missed measurements by more, nearly always falling short, and sometimes had the wrong sign.", "Doping only moves the Fermi level in the static crystal's bands, which is crude at 10²¹ per cm³. Phonon drag and polarons are left out, and whether the crystal can be so doped or so heated isn't calculated.", "The remaining notes are on the crystal's structure and ground state.", "Tm is calculated as trivalent, with its 4f electrons held in the core, so their moment and levels are left out. Its PAW file is pslibrary's, regenerated with an added f projector that was set by agreement with VASP."], "caution": "Some of these results are doubtful; see the notes after them.", "values": {"net_doping_per_cm3": [1e+18, 1e+19, 1e+20, 1e+21], "seebeck_coefficient_microvolt_per_K": {"300 K": [-12, -108, -108, -45], "600 K": [-11, -30, -138, -89], "900 K": [-17, -25, -93, -120]}, "seebeck_coefficient_with_scattering_by_density_of_states_microvolt_per_K": {"300 K": [29, -23, -11, -14], "600 K": [70, 65, 15, -12], "900 K": [76, 76, 66, -2]}, "seebeck_coefficient_by_axis_microvolt_per_K": {"a": {"300 K": [-60, -162, -143, -48], "600 K": [-83, -106, -193, -95], "900 K": [-82, -91, -160, -130]}, "b": {"300 K": [2, -95, -98, -39], "600 K": [13, -5, -114, -76], "900 K": [9, 3, -58, -102]}, "c": {"300 K": [-40, -124, -117, -53], "600 K": [-50, -71, -168, -106], "900 K": [-59, -68, -141, -142]}}, "conductivity_over_relaxation_time_1e18_per_ohm_m_s": {"300 K": [2.5, 2.9, 12, 51], "600 K": [7.2, 7.2, 10, 48], "900 K": [12, 12, 13, 45]}, "conductivity_over_relaxation_time_by_axis_1e18_per_ohm_m_s": {"a": {"300 K": [0.58, 0.73, 4.1, 26], "600 K": [2.1, 2.1, 3.9, 24], "900 K": [3.9, 3.9, 4.9, 22]}, "b": {"300 K": [5.1, 5.8, 22, 80], "600 K": [15, 14, 19, 75], "900 K": [24, 24, 24, 67]}, "c": {"300 K": [1.7, 2.1, 8.8, 48], "600 K": [5.0, 5.1, 8.2, 46], "900 K": [8.9, 8.9, 11, 44]}}, "undoped_seebeck_coefficient_microvolt_per_K": {"300 K": 0, "600 K": -9, "900 K": -16}, "undoped_seebeck_coefficient_with_scattering_by_density_of_states_microvolt_per_K": {"300 K": 36, "600 K": 71, "900 K": 76}, "undoped_seebeck_coefficient_by_axis_microvolt_per_K": {"a": {"300 K": -45, "600 K": -80, "900 K": -80}, "b": {"300 K": 15, "600 K": 14, "900 K": 9}, "c": {"300 K": -28, "600 K": -48, "900 K": -58}}, "undoped_conductivity_over_relaxation_time_1e18_per_ohm_m_s": {"300 K": 2.5, "600 K": 7.2, "900 K": 12}, "undoped_conductivity_over_relaxation_time_by_axis_1e18_per_ohm_m_s": {"a": {"300 K": 0.57, "600 K": 2.1, "900 K": 3.9}, "b": {"300 K": 5.1, "600 K": 15, "900 K": 24}, "c": {"300 K": 1.7, "600 K": 5.0, "900 K": 8.8}}, "undoped_carriers_of_each_sign_per_cm3": {"300 K": 6.3e+18, "600 K": 3.1e+19, "900 K": 7.2e+19}, "fermi_level_above_the_conduction_band_bottom_eV": {"300 K": [-0.01, 0.0, 0.08, 0.23], "600 K": [-0.04, -0.03, 0.04, 0.21], "900 K": [-0.07, -0.06, -0.01, 0.19]}, "conductivity_mass_in_electron_masses": {"300 K": [0.16, 0.16, 0.24, 0.55], "600 K": [0.3, 0.3, 0.34, 0.58], "900 K": [0.44, 0.44, 0.46, 0.64]}, "seebeck_mass_in_electron_masses": {"300 K": [0.67, 0.69, 0.88, 1.5], "600 K": [1.0, 1.0, 1.1, 1.6], "900 K": [1.3, 1.3, 1.4, 1.6]}, "highest_power_factor_over_relaxation_time_1e10_W_per_m_K2_s": {"300 K": 15, "600 K": 40, "900 K": 64}, "doping_at_that_power_factor_per_cm3": {"300 K": 3e+20, "600 K": 6e+20, "900 K": 1e+21}, "seebeck_coefficient_at_that_power_factor_microvolt_per_K": {"300 K": -79, "600 K": -112, "900 K": -120}, "with_a_coefficient_of_at_least_100_microvolt_per_K": {"highest_power_factor_over_relaxation_time_1e10_W_per_m_K2_s": {"300 K": 14}, "doping_at_that_power_factor_per_cm3": {"300 K": 1e+20}, "seebeck_coefficient_at_that_power_factor_microvolt_per_K": {"300 K": -100}}, "gap_of_these_bands_eV": 0.03}, "structure": {"cell": {"a": 6.972, "b": 4.054, "c": 7.869}, "sites": [["Tm", "4c", 0.035, 0.25, 0.1924], ["Pd", "4c", 0.1399, 0.25, 0.5634], ["As", "4c", 0.2426, 0.25, 0.8791]], "relaxed_in": "r²SCAN", "starting_structure": "a calculated one from the Materials Project"}, "ground_state": {"method": "r²SCAN", "program": "our DFT code", "energy_above_hull_meV_per_atom": 8, "magnetic_order_without_4f_moments": "none"}, "notes_on_the_results": {"notes": ["The undoped crystal's own electrons and holes change the coefficient by 10 μV/K or more up to 10¹⁹ per cm³ at 300 K, up to 10²⁰ at 600 K and up to 10²⁰ at 900 K, and the second set's often at heavier doping and lower temperature too. Those values hang on the gap, and on giving electrons and holes the same relaxation time. r²SCAN usually makes a gap too narrow. In our DFT code and without spin–orbit coupling, HSE06 gives these bands no gap.", "The bands have a gap of 0.03 eV, against a gap or overlap of under 0.05 eV without spin–orbit coupling. A narrow gap or an overlap can change much with the method, and these results with it. The 4f electrons of Tm are held in the core. That leaves out their moments, which would scatter the carriers, and their levels, which may lie in the gap and trap them.", "Within 0.3 eV of their bottom, the conduction bands have minima at a point near k = (0.18, 0, 0.19) (4 valleys), at the zone-boundary point k = (0.5, 0, 0.5) (one valley, 0.11 eV higher), at a point near k = (0, 0.05, 0) (2 valleys, 0.12 eV higher) and at the zone-boundary point k = (0, 0.5, 0.5) (one valley, shared by 2 bands, 0.14 eV higher). Here k is in the reciprocal axes of the conventional cell. Valleys with a barrier of under 15 meV between them count as one.", "If the real crystal has a gap, even HSE06 may leave it too narrow or closed, since the structure was relaxed without one, which can move the bonds that set it.", "The undoped values hang on the gap, and the coefficient above all on the assumption that electrons and holes have the same relaxation time. At 600 and 900 K the two sets disagree even in its sign, so the bands alone don't settle it.", "The highest power factor is sought among the dopings of 10¹⁷ to 10²¹ per cm³ that give the coefficient the carriers' own sign, and leave the Fermi level within 0.5 eV of the gap. At 900 K it is still rising at one of those limits. At 300 K its coefficient is under 100 μV/K in size, so the carriers' own conduction of heat would leave a poor thermoelectric.", "The remaining notes are on the crystal's structure and ground state.", "Learned potentials relaxed some other structures of this formula and put them higher, and DFT didn't calculate them, so one may still be lower.", "The ground state's bands, in r²SCAN, touch or overlap only slightly, and that functional can close a real gap."]}, "run_times": {"this_property": ["VASP, r²SCAN single point, 2 runs (12 atoms): 1.7 min (24 k-points, light settings) and 4.6 min (90 k-points) on 4 vCPUs (Intel Xeon).", "VASP, r²SCAN single point with band energies (12 atoms, 90 k-points, bands at 528 k-points): 24 min on 16 vCPUs (AMD EPYC).", "VASP, r²SCAN+SOC single point with band energies, 5 runs (12 atoms, 90 k-points): from 30 min (bands at 40 k-points) to 74 min (bands at 209 k-points) on 16 vCPUs, summing to 3.9 h.", "BoltzTraP2, band interpolation and Boltzmann transport (12 atoms, 9 bands, 592 irreducible k-points): 16 s on 4 vCPUs (AMD EPYC).", "BoltzTraP2, band interpolation and search for valleys (12 atoms, 9 bands, 592 irreducible k-points): 13 s on 4 vCPUs (AMD EPYC).", "Together these used 69 vCPU-hours."]}}